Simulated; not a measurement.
{"formula": "YBi2TaO7", "space_group": "Imma", "property": "refractive index and optical absorption", "method": {"name": "r²SCAN by independent particles, moved to HSE06's gap, without excitons, local fields, phonons or spin–orbit coupling", "program": "dft", "known_error": "In our tests on 54 crystals with direct gaps over 1.2 eV, it missed the refractive index measured below the gap by 3% on average, while Abbe numbers were about a quarter too high, and absorption near the edge was often only half the measured."}, "notes": ["If p, d or f levels of Bi form a band edge, spin–orbit coupling mixes them, which can brighten a weak or forbidden transition, though not one that parity forbids, and can shrink the spread between polarisations.", "The onsets share the error of HSE06's gap. In our tests on 25 oxides of early transition metals to which it gave 2 to 4 eV, HSE06 missed the measured gap, mostly an edge of absorption, by 0.4 eV on average, and was usually too wide.", "Coordinates of k are in the reciprocal axes of the conventional cell.", "The remaining notes are on the crystal's structure and ground state.", "With spin–orbit coupling a gap in r²SCAN is usually too narrow, so it needn't be nearer the real one than the gap without."], "caution": "Some of these results are doubtful; see the notes after them.", "values": {"refractive_index_at_long_wavelengths": 2.34, "electronic_permittivity": 5.46, "refractive_index_at_589_nm": 2.44, "refractive_index_at_589_nm_by_polarisation": {"along a": 2.45, "along b": 2.47, "along c": 2.39}, "birefringence_at_long_wavelengths": 0.067, "birefringence_at_589_nm": 0.072, "abbe_number": 18, "onset_of_direct_absorption_at_1_per_μm_eV": 3.66, "onset_above_band_gap_eV": 0.29, "onset_of_direct_absorption_at_10_per_μm_eV": 4.18, "direct_absorption_at_589_nm_per_μm": 0, "efficiency_of_an_ideal_solar_cell_0.5_μm_thick_by_direct_absorption_percent": 0.8}, "structure": {"cell": {"a": 7.599, "b": 7.675, "c": 10.812}, "sites": [["Y", "4c", 0.25, 0.25, 0.25], ["Bi", "4a", 0, 0, 0], ["Bi", "4d", 0.25, 0.25, 0.75], ["Ta", "4b", 0, 0, 0.5], ["O", "4e", 0, 0.25, 0.1406], ["O", "4e", 0, 0.25, 0.5191], ["O", "4e", 0, 0.25, 0.8691], ["O", "16j", 0.1918, 0.0119, 0.3734]], "relaxed_in": "r²SCAN", "starting_structure": "a calculated one from the Materials Project"}, "ground_state": {"method": "r²SCAN", "program": "dft", "energy_above_hull_meV_per_atom": 76, "magnetic_order": "none"}, "notes_on_the_results": {"notes": ["Every transition is moved up by 0.70 eV, which makes the least direct gap 3.52 eV, as in HSE06. The band gap in HSE06 is 3.37 eV, and without phonons nothing is absorbed between the two.", "The transition across r²SCAN's least direct gap, at the zone-boundary point k = (0.5, 0, 0.5), is weak: its Kane energy 2|p|²/m is 0.16 eV, as a mean over polarisations (0.46 along a, 0.00 along b and 0.00 along c). The first transition at that point whose mean Kane energy is 1 eV or more lies 0.62 eV higher.", "Some polarisation reaches 1 per μm at 3.56 eV, and at 3.86 eV all of them do, a spread of 0.31 eV. By axis, it is first reached at 3.56 eV along a, 3.69 eV along b and 3.86 eV along c.", "Up to 11 eV, the mean ε₂, smoothed by 0.1 eV, has peaks of 8.7 at 5.9 eV and 8.1 at 6.8 eV.", "Spin–orbit coupling, which is left out, narrows the least direct gap by 0.62 eV, and may move the onsets by as much. A solar cell's efficiency could be far from this one.", "The remaining notes are on the crystal's structure and ground state.", "Without spin–orbit coupling, a wide gap in r²SCAN of an oxide of Bi is typically within about 10% of the measured edge of absorption."]}, "run_times": {"this_property": ["HSE06 single point with band energies (22 atoms, 3×3×3 k-mesh, bands at 7 k-points): 21 s on 16 vCPUs (AMD EPYC).", "r²SCAN single point with independent-particle optics (22 atoms, 72 k-points, 36-point k-mesh for the optics, 184 bands, k·p interpolation between the k-points): 96 s on 4 vCPUs (AMD EPYC).", "r²SCAN single point with independent-particle optics (22 atoms, 72 k-points, 1 k-point for the optics, 55 empty bands): 32 s on 4 vCPUs (AMD EPYC).", "Together these used 14 vCPU-minutes."]}}